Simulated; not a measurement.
{"step": "MoO2N* → MoON* + O*", "face": "β-Mo₂N(001)", "about": "Part of a network of reactions for the thermal atomic layer deposition of Mo2N on itself. The slab was cut from the crystal at rev-vdW-DF2's lattice (a = 4.244, c = 7.987 Å), and is 10.3 Å thick, with its lowest 67% of atoms held and Mo and N outermost. In rev-vdW-DF2 it had the lowest surface energy of 12 endings with the film's own formula, of 8 low-index faces that aren't polar, each in its smallest cell. In rev-vdW-DF2's tests of this slab with Cl, CO and an adatom, a finer k-mesh than the energies' moved an energy of adsorption by up to 0.03 eV (1.3%), a wider cell (where the site was the same) by 0.01 eV (0.4%), and more held layers by 0.01 eV (0.6%), where the percentages are of those energies' mean size. In rev-vdW-DF2 3.5% of the bulk crystal's phonon modes are imaginary, down to 125i cm⁻¹, so it may distort, though this slab didn't. By that functional's static energies this ending would take up more N wherever the film is stable, so a lone fragment here binds to a face that would probably be partly covered. Vibrations are taken on a rigid slab, so by the reduced mass the stretch of a bond to one of its N, other than H's, can be a quarter or more too low. The film is taken to be this form of the crystal, though it may grow in another, or be amorphous.", "method": "Plane-wave PAW DFT in our DFT code. rev-vdW-DF2 made the structures and vibrations, from starts that learned potentials proposed, and r²SCAN+rVV10, optB88-vdW and RPBE are single points on those structures. optB88-vdW is close kin to rev-vdW-DF2, so their agreement shows little, and RPBE has no dispersion, so it binds large fragments too weakly. A star marks what is adsorbed. Each fragment is alone in its cell on a clean face, where a film that grows is crowded and rough. Energies are electronic, with no zero-point energy unless they say so. The slab is Mo72N36, with its lowest 72 atoms held, in a cell of 1.08 nm² by 25 Å, with a dipole correction. Its k-mesh is 2×2 shifted for structures and 3×3 shifted for energies, which are extrapolated from a Gaussian smearing of 0.2 eV. Each energy had a search for lower electronic states. rev-vdW-DF2's also tested for a magnet, and the other methods have spin only where it found one. Wavenumbers are with the slab held still, so by the reduced mass the stretch of a bond to one of its atoms is too low, by up to about half where that atom is much the lighter. Reactants and products are each at their lowest found, and apart, from runs that aren't among those timed here. Atoms count as bonded within 1.22 times the sum of their covalent radii plus 0.1 Å, and hollows of different stacking aren't told apart.", "search": "The learned potential PET-MAD began 18 scans and 40 guesses with the bonds half made, and refined the lowest, which it also tried at 24 other places. Another learned potential climbed from 32 copies of the lowest tops. DFT tried 2 of the lowest paths, and a lower one may exist. Moves between sites and conformers are taken to be faster than the step. One calculator jumped between all these structures, which is the likely cause of any warning on its trajectory's energy.", "known_errors": ["Against 15 barriers of small molecules on Ru, Rh, Ir and NiAl, derived from measurements (three are those of functionals that match molecular beams, one of them RPBE), the mean absolute error was 0.41 eV (46% of the mean size) in rev-vdW-DF2, 0.50 (55%) in r²SCAN+rVV10, 0.35 (39%) in optB88-vdW and 0.16 (18%) in RPBE. On average rev-vdW-DF2 put the 7 from the gas 0.56 eV (77%) too low, the 5 splittings on the surface 0.29 eV (31%) too low and the 3 recombinations 0.28 eV (22%) too high. In rev-vdW-DF2, 29 differences between them of over 0.2 eV (0.87 on average) were 58% off, and 86% had the right sign. So rev-vdW-DF2 missed our pass mark (0.2 eV and 25%, with differences under 50% off and 85% right in sign). RPBE met it. Trends between faces are barely tested. No measured case had a halogen, a precursor or a large ligand, or was on Mo or a silicide.", "In all 26 whole reactions that were checked against tabulated enthalpies (of metal halides, carbonyls and RuO₄), all four methods put the way from the gaseous precursor to the film too far uphill, by a mean 1.6 to 1.9 eV a molecule (47% to 57% of the mean size). Their spread doesn't show this error, and how it's shared among the steps is unknown.", "A random 162 steps were searched again on PET-MAD alone, about three times as hard and from another seed. In rev-vdW-DF2 its top was over 0.1 eV lower (about 14% of a typical barrier) in 24, and that much higher in 11. Only 10 of the lower ones were converged saddles that lead to the products, and those were at most 0.5 eV lower.", "As a test of the program alone, VASP made r²SCAN+rVV10 single points on the same structures for 1099 steps of smaller fragments without spin. Its barriers differed from our DFT code's by a mean 0.004 eV (0.6% of their mean size), and by at most 0.03."], "outcome": "The top is a saddle that was converged on DFT's forces, with a negative curvature along its mode. DFT relaxations from its two sides gave the structures before and after it. Those could stop at 0.05 eV/Å, so either may be a shelf and no true minimum.", "top_above_the_reactants_eV": {"rev-vdW-DF2": 1.13, "r²SCAN+rVV10": 1.19, "optB88-vdW": 1.09, "RPBE": 1.27, "range": "0.18 eV, 15% of their mean size (0.10 eV without RPBE)"}, "reaction_energy_eV": {"rev-vdW-DF2": 0.74, "r²SCAN+rVV10": 0.83, "optB88-vdW": 0.72, "RPBE": 0.91, "range": "0.19 eV, 24% of their mean size (0.11 eV without RPBE)", "signs": "agree"}, "rates": {"about": "By transition-state theory, at kT/h over the highest in free energy of the top and the two sides, with no tunnelling, diffusion or count of equivalent paths. Where two fragments meet, a constant is per site, and is to be multiplied by both coverages. The adsorbate's atoms vibrate harmonically on a rigid slab, with imaginary modes and those under 50 cm⁻¹ raised to that, which understates the entropy of what is loosely bound.", "°C": [200, 300, 400], "forward": {"rev-vdW-DF2_zero_point_change_to_the_top_eV": -0.04, "rev-vdW-DF2_prefactor_over_the_top_at_300_°C_per_s": "9.0e+12", "log10_rate_constant_per_s": {"rev-vdW-DF2": [1.3, 3.3, 4.8], "r²SCAN+rVV10": [0.6, 2.8, 4.4], "optB88-vdW": [1.7, 3.7, 5.1], "RPBE": [-0.2, 2.2, 3.8], "range": [1.9, 1.5, 1.3], "range_without_RPBE": [1.1, 0.9, 0.7]}}, "backward": {"rev-vdW-DF2_zero_point_change_to_the_top_eV": -0.02, "rev-vdW-DF2_prefactor_over_the_top_at_300_°C_per_s": "7.3e+12", "log10_rate_constant_per_s": {"rev-vdW-DF2": [8.8, 9.6, 10.1], "r²SCAN+rVV10": [9.2, 9.9, 10.4], "optB88-vdW": [9.1, 9.8, 10.2], "RPBE": [9.2, 9.9, 10.4], "range": [0.4, 0.3, 0.3], "range_without_RPBE": [0.4, 0.3, 0.3]}}}, "in_rev-vdW-DF2": {"apart": {"MoO2N*": "Mo to 4 Mo; N to 2 Mo; O to 1 Mo (×2)", "MoON*": "Mo to 4 Mo; N to 2 Mo; O to 1 Mo", "O*": "O to 3 Mo"}, "along_the_path": {"before": {"eV_against_the_top_on_the_structures_mesh": -1.11, "parting_Mo1–O3_Å": 1.86, "bonded": "Mo to 4 Mo; N to 2 Mo; O to 1 Mo (×2)"}, "top": {"eV_against_the_top_on_the_structures_mesh": 0.0, "parting_Mo1–O3_Å": 2.48, "bonded": "Mo to 4 Mo; N to 2 Mo; O to 2 Mo; O to 1 Mo"}, "after": {"eV_against_the_top_on_the_structures_mesh": -0.18, "parting_Mo1–O3_Å": 3.25, "bonded": "Mo to 4 Mo; N to 2 Mo; O to 2 Mo; O to 1 Mo"}}, "at_the_top": {"bonds_to_the_slab_Å": {"Mo1–Mo(s)": [2.48, 2.72, 3.06, 3.46], "N2–Mo(s)": [2.09, 2.16], "O3–Mo(s)": [2.05, 2.1], "O4–Mo(s)": [2.02]}, "own_bonds_Å": {"Mo1–N2": 1.83, "Mo1–O3": 2.48, "Mo1–O4": 1.83}, "bader_charge_e": -1.84, "bader_charges_e": {"Mo1": 1.36, "N2": -1.18, "O3": -1.07, "O4": -0.96}, "work_function_eV": {"clean": 4.15, "with_it": 4.31}, "d_band_centre_of_the_bonded_atoms_when_clean_eV": -0.31, "largest_move_of_a_slab_atom_Å": 0.44, "wavenumbers_cm-1": "148i 112 126 190 211 240 277 408 442 482 681 720", "structure_Å": "Mo1 0.00 0.00 1.69; N2 -1.77 -0.30 1.34; O3 1.95 1.47 1.23; O4 0.85 -1.62 1.80; Mo(s) 0.74 1.12 -0.39; Mo(s) -2.34 -1.71 -0.20; Mo(s) 0.55 -1.89 -0.19; Mo(s) -2.17 1.07 -0.19; Mo(s) 3.50 1.27 -0.17"}}, "run_times": ["a search for a fragment's poses with the learned potential PET-MAD (112 atoms): 1,102 s on 16 vCPUs (AMD EPYC).", "a search for a step's saddles with the learned potential PET-MAD (112 atoms): 1,233 s on 16 vCPUs (AMD EPYC).", "rev-vdW-DF2 search for a saddle and its ends in our DFT code, with the learned potential PET-MAD choosing the steps (112 atoms): 7,948 s on 16 vCPUs (Intel Xeon).", "rev-vdW-DF2 relaxation of a slab in our DFT code (108 atoms): 56 s on 16 vCPUs (AMD EPYC).", "rev-vdW-DF2 single point on a slab in our DFT code, with a search for lower electronic states, 3 runs (108 to 112 atoms): 35 to 911 s each on 16 vCPUs (AMD EPYC, Intel Xeon).", "r²SCAN+rVV10 single point on a slab in our DFT code, with a search for lower electronic states, 2 runs (108 to 112 atoms): 332 to 900 s each on 16 vCPUs (Intel Xeon).", "optB88-vdW single point on a slab in our DFT code, with a search for lower electronic states, 2 runs (108 to 112 atoms): 95 to 247 s each on 16 vCPUs (AMD EPYC, Intel Xeon).", "RPBE single point on a slab in our DFT code, with a search for lower electronic states, 2 runs (108 to 112 atoms): 101 to 180 s each on 16 vCPUs (Intel Xeon).", "searches for saddles and their ends with a learned potential, and not DFT (112 atoms): 21 s on one shared H100.", "rev-vdW-DF2 force constants of an adsorbate by finite differences in our DFT code (112 atoms): 658 s on 16 vCPUs (AMD EPYC)."]}